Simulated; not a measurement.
{"formula": "EuHBr", "space_group": "P4/nmm", "property": "electronic permittivity and Born charges", "method": {"name": "HSE06 perturbation theory, with the ions held, on the structure from r²SCAN, in its magnetic order", "program": "dft", "known_error": "In our tests of HSE06 on 15 magnetic insulators, beside four in which it gave no value or didn't finish, the electronic permittivity was typically 6% from the measured one, and no crystal's mean error was much over 10%, except in two compounds of Eu, whose values were 20 and 51% too high."}, "notes": ["The indices and the reflectance, at normal incidence, hold well below the gap and above the vibrations, and the polarisability is by Clausius and Mossotti's relation. A single permittivity is a mean over directions, and the single index and the reflectance follow from the mean electronic permittivity. The principal indices are listed lowest first, and the birefringence is their spread.", "Tensors have x along a and y in the plane of a and b, and a Born tensor is that of the atom at its site's listed position, with a row for each direction of the field.", "The structure's stability wasn't tested in HSE06.", "The remaining notes are on the crystal's structure and ground state.", "r²SCAN can make the volume of a compound of divalent Eu 5% too small.", "r²SCAN puts europium's filled 4f states too high, so the real gap may be much wider than r²SCAN's.", "r²SCAN can choose the wrong magnetic order, or give one to a crystal that really has none."], "caution": "Some of these results are doubtful; see the notes after them.", "values": {"electronic_permittivity": 4.28, "refractive_index": 2.07, "principal_refractive_indices": [2.056, 2.074, 2.074], "birefringence": 0.018, "reflectance_below_the_gap": 0.121, "electronic_polarisability_Å3_per_formula_unit": 7.76, "electronic_permittivity_tensor": [[4.3, 0, 0], [0, 4.3, 0], [0, 0, 4.23]], "born_charges_e": [{"site": "Eu", "mean": 2.31, "tensor": [[2.34, 0, 0], [0, 2.34, 0], [0, 0, 2.25]]}, {"site": "H", "mean": -0.97, "tensor": [[-0.99, 0, 0], [0, -0.99, 0], [0, 0, -0.93]]}, {"site": "Br", "mean": -1.34, "tensor": [[-1.35, 0, 0], [0, -1.35, 0], [0, 0, -1.32]]}]}, "structure": {"origin_choice": 2, "cell": {"a": 4.138, "c": 7.271}, "sites": [["Eu", "2c", 0.25, 0.25, 0.1841], ["H", "2a", 0.75, 0.25, 0], ["Br", "2c", 0.25, 0.25, 0.6541]], "relaxed_in": "r²SCAN", "starting_structure": "a calculated one from the Open Quantum Materials Database"}, "ground_state": {"method": "r²SCAN", "program": "dft", "energy_above_hull_meV_per_atom": 0, "magnetic_order": "ferromagnetic"}, "notes_on_the_results": {"notes": ["Where the gap without exact exchange is narrow or closed, as it is here, HSE06's electronic permittivity can be far off."]}, "run_times": {"this_property": ["HSE06 single point (6 atoms, 64 k-points, spin-polarised): 17 s on 16 vCPUs (Intel Xeon).", "HSE06 DFPT permittivity and Born charges with their ground state (6 atoms, 64 k-points, further k-points of its own for the field's response, spin-polarised): 1.7 min on 16 vCPUs (AMD EPYC).", "Together these used 31 vCPU-minutes."]}}